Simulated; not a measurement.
{"formula": "PbZnSiO4", "space_group": "Pna2_1", "property": "relaxed structure and formation energy", "method": {"name": "r²SCAN", "program": "dft", "known_error": "On oxides and halides in our tests, it missed measured formation enthalpies by 0.07 eV per atom and volumes by 1% on average. Its competing phases and elements may have used any of our builds. Put on one zero, their energies agreed within 0.13 meV per atom in nine of ten, but about one magnetic run in fifty ended in another state."}, "notes": ["A learned potential took the relaxation's first steps, and DFT finished it. No distortion of lower symmetry was looked for, except any that an order of spins or orbitals brings, so the crystal may be unstable against one.", "The values with spin–orbit coupling rest on a further run, with no atom moved. All the others leave it out. In our tests on four compounds of Pb, formation energies lay 0.12 eV per atom below measured enthalpies on average without the coupling, and 0.03 below with it.", "The hull is built from a list of measured and predicted phases of these elements, in the same method. Most of those were relaxed by a learned potential and then loosely by DFT, which in a few left the potential's cell as it was.", "Without spin–orbit coupling, which lowers free atoms of Tl, Pb, Bi and Po, the cohesive energy is too high.", "A label such as Pb1 counts that element's sites, in the structure's order.", "The formation energy is relative to fcc Pb, hcp Zn, diamond Si and O₂ molecules.", "Our list of phases has no other structure of this formula, so none was compared.", "The gap in r²SCAN is typically 20 to 30% too narrow, by our tests.", "With spin–orbit coupling a gap in r²SCAN is usually too narrow, so it needn't be nearer the real one than the gap without."], "caution": "Some of these results are doubtful; see the notes after them.", "structure": {"cell": {"a": 8.253, "b": 18.969, "c": 5.058}, "sites": [["Pb", "4a", 0.0361, 0.2307, 0], ["Pb", "4a", 0.1492, 0.4415, 0.0267], ["Zn", "4a", 0.0003, 0.0574, 0.4716], ["Zn", "4a", 0.1796, 0.6561, 0.9696], ["Si", "4a", 0.1986, 0.3226, 0.4735], ["Si", "4a", 0.2306, 0.0729, 0.9623], ["O", "4a", 0.036, 0.3544, 0.3223], ["O", "4a", 0.0698, 0.0351, 0.8331], ["O", "4a", 0.1107, 0.5254, 0.3993], ["O", "4a", 0.1507, 0.8714, 0.8886], ["O", "4a", 0.1696, 0.3191, 0.7894], ["O", "4a", 0.2016, 0.0804, 0.2812], ["O", "4a", 0.2196, 0.2433, 0.3455], ["O", "4a", 0.2486, 0.1519, 0.8353]], "relaxed_in": "r²SCAN", "before_relaxation": {"source": "a measured one from the Crystallography Open Database", "space_group": "Pna2_1", "cell": {"a": 8.244, "b": 18.963, "c": 5.06}, "sites": [["Pb", "4a", 0.0373, 0.2298, 0], ["Pb", "4a", 0.1476, 0.4412, 0.028], ["Zn", "4a", 0.0017, 0.0579, 0.472], ["Zn", "4a", 0.178, 0.656, 0.967], ["Si", "4a", 0.2008, 0.3219, 0.476], ["Si", "4a", 0.2312, 0.0739, 0.965], ["O", "4a", 0.037, 0.353, 0.334], ["O", "4a", 0.072, 0.034, 0.831], ["O", "4a", 0.114, 0.524, 0.394], ["O", "4a", 0.149, 0.87, 0.896], ["O", "4a", 0.173, 0.317, 0.792], ["O", "4a", 0.203, 0.079, 0.282], ["O", "4a", 0.22, 0.243, 0.343], ["O", "4a", 0.248, 0.152, 0.831]]}}, "values": {"formation_energy_eV_per_atom": -2.174, "energy_above_hull_meV_per_atom": 0, "cohesive_energy_eV_per_atom": 5.08, "band_gap_eV": 3.5, "gap_is_direct": false, "least_direct_gap_eV": 3.83, "density_g_per_cm3": 6.12, "volume_Å3_per_atom": 14.14, "magnetic_order": "none", "formation_energy_with_spin_orbit_eV_per_atom": -2.129, "band_gap_with_spin_orbit_eV": 3.3, "least_direct_gap_with_spin_orbit_eV": 3.62, "dimensions_of_bonding": 3, "is_polar": true, "nearest_neighbours_Å": {"Si–O": 1.61, "Zn–O": 1.89, "Pb–O": 2.27}, "neighbours": {"Pb1": "4 O (3 at 2.27 to 2.45 and 1 at 2.86 Å) [PbO₄, all to one side, with angles of 59 to 134°; 2 more O at 3.16 to 3.18 Å]", "Pb2": "5 O at 2.33 to 2.80 Å [1 more O at 3.16 Å]", "Zn1 and Zn2": "4 O at 1.89 to 1.98 Å [ZnO₄ tetrahedron, angles 101 to 130°]", "Si1 and Si2": "4 O at 1.61 to 1.66 Å [SiO₄ tetrahedron, angles 104 to 114°]", "O1": "1 Si at 1.66 Å, 1 Zn at 1.94 Å (Si–O–Zn 122°) and 2 Pb at 2.42 and 2.86 Å", "O2 and O6": "1 Si at 1.64 Å and 2 Zn at 1.96 to 1.98 Å", "O3": "1 Si at 1.62 Å and 2 Pb at 2.33 and 2.49 Å", "O4": "1 Si at 1.61 Å, 1 Zn at 1.89 Å (Si–O–Zn 150°) and 1 Pb at 2.80 Å", "O5": "1 Si at 1.62 Å and 2 Pb at 2.27 and 2.62 Å", "O7 and O8": "1 Si at 1.64 to 1.65 Å, 1 Zn at 1.94 to 1.96 Å (Si–O–Zn 116 to 134°) and 1 Pb at 2.33 to 2.45 Å"}, "shortest_distances_of_other_pairs_Å": {"Zn–Si": 3.04, "Pb–Si": 3.22, "Zn–Zn": 3.24, "Pb–Zn": 3.63}, "lowest_mixture_of_other_formulas": [{"formula": "Pb8ZnSi6O21", "space_group": "R-3c", "share_of_atoms": 0.643, "formation_energy_eV_per_atom": -2.218, "structure_is_by_analogy": true}, {"formula": "Zn2SiO4", "space_group": "R-3", "share_of_atoms": 0.25, "formation_energy_eV_per_atom": -2.263, "structure_is_from": "the Materials Project"}, {"formula": "ZnO", "space_group": "P6_3mc", "share_of_atoms": 0.107, "formation_energy_eV_per_atom": -1.636, "structure_is_from": "the Materials Project"}], "energy_above_that_mixture_meV_per_atom": -7}, "measured": ["Measured at an unlisted temperature: a = 8.244 Å, b = 18.963 Å and c = 5.060 Å (Prewitt et al., Zeitschrift für Kristallographie, 1967; COD 9008120). The relaxed volume is 0.1% larger. In the measured cell, the relaxed fractional coordinates put every atom within 0.07 Å of its measured place.", "Measured: density 5.9 g/cm³ (larsenite, natural mineral, specific gravity).", "Measured: density 5.9 g/cm³ (larsenite, printed as specific gravity).", "Measured: volume 14.13 Å³/atom (diffraction)."], "notes_on_the_results": {"notes": ["Through its 4 O, Pb1 shares edges with 1 Pb and 1 Si, and corners with 3 Zn and 2 Si. Through its 5 O, Pb2 shares edges with 1 Pb and 1 Si, and corners with 2 Pb (Pb–O–Pb 120°), 2 Zn and 3 Si. Through its 4 O, Zn1 shares corners with 1 Pb, 3 Zn (Zn–O–Zn 110 to 116°) and 4 Si. Through its 4 O, Zn2 shares corners with 4 Pb, 1 Zn (Zn–O–Zn 110°) and 4 Si. Through its 4 O, Si1 shares edges with 2 Pb, and corners with 2 Pb and 3 Zn. Through its 4 O, Si2 shares corners with 3 Pb and 5 Zn.", "The relaxed crystal is itself among the listed phases, one from the Materials Project, and the Materials Project or the COD lists a sample in its space group.", "No moments survive from a start with parallel spins.", "The band gap is indirect, from the zone-boundary point k = (0.5, 0, 0) to the zone-boundary point k = (0, 0.5, 0.5). The least direct gap lies at the zone-boundary point k = (0, 0.5, 0.5). Here k is in the reciprocal axes of the conventional cell.", "Its band edges weren't searched for again with spin–orbit coupling, so its gap with that may be too wide."]}, "run_times": {"relaxation_and_ground_state": ["The learned potential PET-MAD, first guess at the structure, which DFT may not use (56 atoms): 14 s on 4 vCPUs (Intel Xeon).", "r²SCAN single point, 2 runs (56 atoms): 21 s (12 k-points, spin-polarised) and 33 s (48 k-points) on 16 vCPUs (AMD EPYC).", "r²SCAN single point (56 atoms, 8 k-points): 26 s on 4 vCPUs (AMD EPYC).", "r²SCAN relaxation (56 atoms, 12 k-points, 6 steps): 28 s on 16 vCPUs (AMD EPYC).", "r²SCAN single point with band energies, 2 runs (56 atoms, 12 k-points): 30 s (bands at 19 k-points) and 39 s (bands at 36 k-points) on 16 vCPUs (AMD EPYC).", "r²SCAN+SOC single point with band energies (56 atoms, 8 k-points, bands at 14 k-points): 91 s on 16 vCPUs (AMD EPYC).", "Together these used 67 vCPU-minutes."]}}